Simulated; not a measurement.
{"formula": "Ca2VO4Br", "space_group": "Pbcm", "property": "relaxed structure and formation energy", "method": {"name": "r²SCAN", "program": "dft", "known_error": "On oxides and halides in our tests, it missed measured formation enthalpies by 0.07 eV per atom and volumes by 1% on average. Its competing phases and elements may have used any of our builds. Put on one zero, their energies agreed within 0.13 meV per atom in nine of ten, but about one magnetic run in fifty ended in another state."}, "notes": ["A learned potential took the relaxation's first steps, and DFT finished it. No distortion of lower symmetry was looked for, except any that an order of spins or orbitals brings, so the crystal may be unstable against one.", "The hull is built from a list of measured and predicted phases of these elements, in the same method. Most of those were relaxed by a learned potential and then loosely by DFT, which in a few left the potential's cell as it was.", "In our tests the cohesive energies of 22 transition metals missed by 0.4 eV per atom on average, and a compound carries its elements' errors in proportion.", "A label such as Ca1 counts that element's sites, in the structure's order.", "Our list of phases has no other structure of this formula, so none was compared.", "In our tests on thirteen oxides of pentavalent V, the gap in r²SCAN was from 13% narrower than the measured one to 30% wider, and more often wider."], "values": {"formation_energy_eV_per_atom": -2.995, "energy_above_hull_meV_per_atom": 0, "cohesive_energy_eV_per_atom": 5.69, "band_gap_eV": 3.21, "gap_is_direct": true, "least_direct_gap_eV": 3.21, "density_g_per_cm3": 3.63, "volume_Å3_per_atom": 15.73, "magnetic_order": "none", "dimensions_of_bonding": 3, "is_polar": false, "nearest_neighbours_Å": {"V–O": 1.7, "Ca–O": 2.37, "Ca–Br": 3.0}, "neighbours": {"Ca1": "6 O (2 at 2.37, 2 at 2.49 and 2 at 2.52 Å) and 2 Br at 3.09 Å", "Ca2": "6 O (2 at 2.40, 2 at 2.45 and 2 at 2.73 Å), 3 Br (1 at 3.00, 1 at 3.13 and 1 at 3.73 Å) and 4 V (2 at 3.23 and 2 at 3.74 Å)", "V": "4 O (2 at 1.70 and 2 at 1.72 Å) [VO₄ tetrahedron, angles 106 to 117°]", "O1": "1 V at 1.70 Å and 3 Ca (1 at 2.37, 1 at 2.49 and 1 at 2.73 Å)", "O2": "1 V at 1.72 Å and 3 Ca (1 at 2.40, 1 at 2.45 and 1 at 2.52 Å)", "Br": "5 Ca (4 at 3.00 to 3.13 and 1 at 3.73 Å)"}, "shortest_distances_of_other_pairs_Å": {"Ca–V": 3.11, "Ca–Ca": 3.82, "V–V": 3.88}, "lowest_mixture_of_other_formulas": [{"formula": "Ca5V3O12Br", "space_group": "P6_3/m", "share_of_atoms": 0.875, "formation_energy_eV_per_atom": -3.077, "structure_is_by_analogy": true}, {"formula": "CaBr2", "space_group": "R-3m", "share_of_atoms": 0.125, "formation_energy_eV_per_atom": -2.313, "structure_is_from": "Alexandria"}], "energy_above_that_mixture_meV_per_atom": -13}, "structure": {"cell": {"a": 6.253, "b": 7.169, "c": 11.229}, "sites": [["Ca", "4c", 0.1174, 0.25, 0], ["Ca", "4d", 0.3844, 0.5263, 0.25], ["V", "4c", 0.6196, 0.25, 0], ["O", "8e", 0.2165, 0.566, 0.0269], ["O", "8e", 0.4545, 0.2345, 0.6224], ["Br", "4d", 0.0523, 0.8533, 0.25]], "relaxed_in": "r²SCAN", "before_relaxation": {"source": "a guess, made by putting other elements into another crystal's structure, and relaxing or resizing it with learned potentials", "space_group": "Pbcm", "cell": {"a": 6.338, "b": 7.15, "c": 11.23}, "sites": [["Ca", "4c", 0.1203, 0.25, 0], ["Ca", "4d", 0.3781, 0.5268, 0.25], ["V", "4c", 0.6242, 0.25, 0], ["O", "8e", 0.2123, 0.565, 0.0272], ["O", "8e", 0.4607, 0.2335, 0.623], ["Br", "4d", 0.036, 0.8317, 0.25]]}}, "notes_on_the_results": {"notes": ["Through its 6 O and 2 Br, Ca1 shares faces with 2 Ca, edges with 4 Ca and 2 V, and corners with 6 Ca and 2 V. Through its 6 O and 3 Br, Ca2 shares faces with 4 Ca, edges with 2 Ca and 2 V, and corners with 8 Ca and 2 V. Through its 4 O, V shares edges with 4 Ca, and corners with 4 Ca.", "The formation energy is relative to fcc Ca, bcc V, O₂ molecules and solid Br₂.", "The CaBr₂ in the mixture lies 8 meV per atom below a measured form, which is in space group Pnnm (COD 4031227).", "The relaxed crystal is itself among the listed phases, one built by analogy with a form of Ca₂VO₄Cl.", "No moments survive from a start with parallel spins.", "The band gap is direct, at Γ. The conduction bands are as low at the zone-boundary point k = (0.5, 0, 0), to within 0.01 eV. Here k is in the reciprocal axes of the conventional cell."]}, "run_times": {"relaxation_and_ground_state": ["The learned potential PET-OMat, first guess at the structure, which DFT may not use (32 atoms): 10 s on 4 vCPUs (Intel Xeon).", "r²SCAN single point (32 atoms, 18 k-points, spin-polarised): 58 s on 4 vCPUs (Intel Xeon).", "r²SCAN single point (32 atoms, 72 k-points): 21 s on 16 vCPUs (Intel Xeon).", "r²SCAN relaxation (32 atoms, 18 k-points, 6 steps): 19 s on 16 vCPUs (Intel Xeon).", "r²SCAN single point with band energies, 2 runs (32 atoms, 16 k-points): 13 s (bands at 15 k-points) and 29 s (bands at 58 k-points) on 16 vCPUs (Intel Xeon).", "Together these used 26 vCPU-minutes."]}}